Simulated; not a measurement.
{"formula": "C5H4N2O7U", "space_group": "P2_1/c", "property": "refractive index and optical absorption", "method": {"name": "r²SCAN+rVV10 by independent particles, moved to HSE06's gap, without excitons, local fields, phonons or spin–orbit coupling", "program": "dft", "known_error": "In our tests on 54 crystals with direct gaps over 1.2 eV, it missed the refractive index measured below the gap by 3% on average, while Abbe numbers were about a quarter too high, and absorption near the edge was often only half the measured."}, "notes": ["The onsets share the error of HSE06's gap.", "Coordinates of k are in the reciprocal axes of the conventional cell.", "The remaining notes are on the crystal's structure and ground state.", "Where empty 5f levels set the gap, that in r²SCAN+rVV10 can be far narrower than a hybrid functional's, and we haven't tested it against measurement.", "With spin–orbit coupling a gap in r²SCAN+rVV10 is usually too narrow, so it needn't be nearer the real one than the gap without."], "caution": "Some of these results are doubtful; see the notes after them.", "structure": {"cell": {"a": 6.858, "b": 11.268, "c": 10.352, "beta": 91.11}, "sites": [["U", "4e", 0.2489, 0.1467, 0.1743], ["C", "4e", 0.0348, 0.0679, 0.699], ["C", "4e", 0.1257, 0.5372, 0.1433], ["C", "4e", 0.2577, 0.552, 0.0441], ["C", "4e", 0.2835, 0.6737, 0.0375], ["C", "4e", 0.4192, 0.7423, 0.9593], ["O", "4e", 0.0912, 0.1695, 0.6673], ["O", "4e", 0.1028, 0.5488, 0.7238], ["O", "4e", 0.1444, 0.1218, 0.0195], ["O", "4e", 0.3385, 0.1703, 0.3341], ["O", "4e", 0.4489, 0.6493, 0.4803], ["O", "4e", 0.4854, 0.5163, 0.6931], ["O", "4e", 0.4879, 0.1888, 0.6281], ["N", "4e", 0.0733, 0.6421, 0.1934], ["N", "4e", 0.1708, 0.7235, 0.1287], ["H", "4e", 0.1526, 0.6877, 0.6509], ["H", "4e", 0.3248, 0.0161, 0.487], ["H", "4e", 0.4844, 0.5682, 0.6167], ["H", "4e", 0.5192, 0.0702, 0.7326]], "relaxed_in": "r²SCAN+rVV10", "starting_structure": "a measured one from the Crystallography Open Database"}, "values": {"refractive_index_at_long_wavelengths": 1.81, "electronic_permittivity": 3.28, "refractive_index_at_589_nm": 1.85, "refractive_index_at_589_nm_by_polarisation": {"at 37° from a": 1.68, "along b": 1.92, "at 35° from c": 1.94}, "birefringence_at_long_wavelengths": 0.234, "birefringence_at_589_nm": 0.261, "abbe_number": 28, "onset_of_direct_absorption_at_1_per_μm_eV": 4.27, "onset_above_band_gap_eV": 0.05, "onset_of_direct_absorption_at_10_per_μm_eV": 4.32, "direct_absorption_at_589_nm_per_μm": 0, "efficiency_of_an_ideal_solar_cell_0.5_μm_thick_by_direct_absorption_percent": 0.0}, "ground_state": {"method": "r²SCAN+rVV10", "program": "dft", "energy_above_hull_meV_per_atom": 148, "magnetic_order": "none"}, "notes_on_the_results": {"notes": ["Every transition is moved up by 1.51 eV, which makes the least direct gap 4.24 eV, as in HSE06. That is also its band gap, to within 0.02 eV.", "The transition across r²SCAN+rVV10's least direct gap, at the zone-boundary point k = (0.5, 0, 0), is weak: its Kane energy 2|p|²/m is 0.12 eV, as a mean over polarisations. Several states lie at each end, and the Kane energy is summed over those at one end. The first transition at that point whose mean Kane energy is 1 eV or more lies 1.78 eV higher. But absorption is strong just above that gap, so the transition across the least direct gap doesn't describe the edge.", "The polarisations' onsets lie close together: their spread, from where one reaches 1 per μm to where all do, is 0.06 eV.", "Up to 11 eV, the mean ε₂, smoothed by 0.1 eV, has 5 peaks, of which the lowest in energy and the most prominent are 1.4 at 4.8 eV, 4.3 at 6.2 eV, 4.0 at 6.8 eV and 1.9 at 9.0 eV.", "Local fields would lower the index and the absorption most for light polarised perpendicular to its layers. In our tests on four layered semiconductors, that index less the one within the layers was 0.2 to 0.6 too high, so a large birefringence may be half the real one, and a small one many times too small or of the wrong sign. With an empty 5f shell, the real absorption can begin far under HSE06's gap. UO₃'s begins about 1 eV under it (Wei et al., Chem. Sci. 16, 6744, 2025), and uranyl salts absorb from 2.5 eV (Skrodzki et al., Sci. Rep. 8, 11629, 2018), though our HSE06 gives UO₂F₂ a gap of 5.0 eV. If p, d or f levels of uranium form a band edge, spin–orbit coupling mixes them, which can brighten a weak or forbidden transition, though not one that parity forbids. r²SCAN+rVV10 misplaces the f levels of uranium, so the transitions from or to them are unreliable.", "Spin–orbit coupling, which is left out, narrows the least direct gap by 0.22 eV, and may move the onsets by as much.", "A uranyl group also absorbs light from about 2.5 eV (Skrodzki et al., 2018, Sci. Rep. 8, 11629), by an excitation within the group, which a band gap leaves out.", "The remaining notes are on the crystal's structure and ground state.", "The ground state's band edges weren't searched for again with spin–orbit coupling, so its gap with that may be too wide."]}, "run_times": {"this_property": ["HSE06 single point with band energies (76 atoms, 12 k-points, bands at 6 k-points): 8.6 min on 32 vCPUs (Intel Xeon).", "r²SCAN+rVV10 single point with independent-particle optics (76 atoms, 24 k-points, 417 bands, k·p interpolation between the k-points): 94 s on 16 vCPUs (AMD EPYC).", "r²SCAN+rVV10 single point with independent-particle optics (76 atoms, 24 k-points, 1 k-point for the optics, 156 empty bands): 1.9 min on 16 vCPUs (Intel Xeon).", "Together these used 5.5 vCPU-hours."]}}